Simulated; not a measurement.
{"formula": "InGaSb2", "space_group": "P-4m2", "property": "spin–orbit splittings at the band edges", "method": {"name": "r²SCAN with spin–orbit coupling", "program": "dft", "known_error": "In our tests on 11 semiconductors with no atom heavier than tellurium, r²SCAN's split-off energies were typically 5% under the measured ones (in Carrier and Wei, arXiv:cond-mat/0403409), while its gaps are usually too narrow, and its spin splittings have had only one test against measurement (Sakano et al., arXiv:1205.3005)."}, "notes": ["The bands, and so the gap, were made self-consistent with spin–orbit coupling, with no atom moved."], "caution": "The crystal's structure or ground state is in some doubt; see the notes after the results.", "structure": {"cell": {"a": 4.455, "c": 6.346}, "sites": [["In", "1a", 0, 0, 0], ["Ga", "1c", 0.5, 0.5, 0.5], ["Sb", "2g", 0, 0.5, 0.2674]], "relaxed_in": "r²SCAN+rVV10", "starting_structure": "a calculated one from the Materials Project"}, "values": {"r²SCAN_gap_without_the_coupling_eV": 0.1, "r²SCAN_gap_with_the_coupling_eV": 0.0}, "measured": ["Measured on Ga0.5In0.5Sb (alloy, F-43m): band gap 0.43 eV.", "Measured on Ga0.5In0.5Sb (alloy, F-43m): band gap 0.34 eV."], "ground_state": {"method": "r²SCAN+rVV10", "program": "dft", "energy_above_hull_meV_per_atom": 17, "magnetic_order": "none"}, "notes_on_the_results": {"notes": ["With the coupling any gap is under 0.05 eV in this functional, so there are no band edges to tell of.", "HSE06 with the coupling keeps a gap, of 0.14 eV.", "The remaining notes are on the crystal's structure and ground state.", "Another structure of this formula, one from Alexandria in space group I-42d, lies 11 meV per atom below the crystal.", "In r²SCAN+rVV10, a gap as narrow as this crystal's is often half the real one, or less."]}, "run_times": {"this_property": ["r²SCAN single point, 2 runs (4 atoms): 4 s (72 k-points) and 17 s (1,694 k-points) on 4 vCPUs (Intel Xeon).", "r²SCAN single point with band energies, 3 runs (4 atoms, 384 k-points): from 9 s (bands at 13 k-points) to 13 s (bands at 186 k-points) on 4 vCPUs (Intel Xeon), summing to 31 s.", "r²SCAN+SOC single point with band energies (4 atoms, 216 k-points, with a search for the band edges over many further k-points): 26 s on 16 vCPUs (AMD EPYC).", "Together these used 10 vCPU-minutes."]}}